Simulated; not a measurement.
{"formula": "Cr2O3", "space_group": "R-3c", "property": "the band gap in LAK, TASK, mTASK or HLE17, semilocal stand-ins for a hybrid", "method": {"name": "a meta-GGA made for gaps, starting from the crystal as relaxed in r²SCAN+U (U = 1 eV on Cr)", "program": "VASP 6.6.1", "settings": {"functional": "LAK"}, "run_in": "LAK", "in_general": "Each meta-GGA is self-consistent on the ground state's structure and magnetic order, without spin–orbit coupling. In our tests against measured gaps, mean errors for s–p semiconductors and wide-gap insulators were: TASK +0.1 and −0.5 eV, mTASK +0.4 and +0.5, LAK −0.2 and −2.4, HLE17 −0.3 and −1.7, and r²SCAN −0.6 and −2.5. All were low for oxides with empty d shells, and TASK averaged −0.7 in oxides and fluorides. VASP gives the levels, and our own scripts find the band edges. Any check in GPAW calls Libxc through a wrapper of our own for LAK and HLE17, and makes some of its PAW files afresh."}, "structure": {"cell": {"a": 4.966, "c": 13.635}, "sites": [["Cr", "12c", 0, 0, 0.1525], ["O", "18e", 0.3057, 0, 0.25]], "relaxed_in": "r²SCAN+U (U = 1 eV on Cr)", "starting_structure": "a measured one from the Crystallography Open Database"}, "values": {"band_gap_in_LAK_in_eV": 2.98, "excess_of_the_least_direct_gap_over_the_band_gap_in_LAK_in_eV": 0.06}, "notes_on_the_results": {"notes": ["Band gap in LAK, by VASP, on the structure and in the magnetic order that r²SCAN+U gave: 2.98 eV, indirect, from a point near k = (0.2, 0.2, 0) to a point near k = (0, 0.38, 0.7). The least direct gap is 3.04 eV, at the zone-boundary point k = (0, 0.5, 1). Here k is in the reciprocal axes of the conventional cell.", "Band gap in r²SCAN+U itself, by our DFT code in the ground state: 3.03 eV, indirect, from a point near k = (0.2, 0.2, 0) to a point near k = (0, 0.37, 0.67).", "Moments within atomic spheres in LAK: Cr 2.39 μB (r²SCAN+U has 2.40)."]}, "run_times": {"this_calculation": ["VASP, LAK ground state and band-edge search, including its r²SCAN start (10 atoms, 98 k-points, spin-polarised): 6.9 min on 16 vCPUs (AMD EPYC)."]}}